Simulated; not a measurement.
{"property": "binding of a point defect to a dislocation", "host": "ZnS", "host_structure": "zinc-blende", "dislocation": "30° Shockley partial", "burgers_vector": "1/6⟨112⟩, 2.20 Å long", "line": "⟨110⟩", "glide_plane": "{111}", "core": "Zn core", "form": "glide set, unreconstructed", "defect": "P in place of S", "series": ["Substitutes for S, and its vacancy, at the 30° Shockley partial (Zn core) in ZnS, by defect", "P in place of S at the dislocations of ZnS, by dislocation"], "definition": "The defect's energy in the perfect crystal less that at its best place found at the core, each over the same cell without it, so that a positive value means attraction. The defect is defined by the atoms added and removed, and may take any shape. The main value has the Fermi level at the middle of each method's own gap, and on each side the charge that HSE06 makes stable there, among those found. The cores' own bands keep their filling.", "cell": "A periodic cell of 576 atoms, 15.2 Å long along the line, has two straight dislocations of opposite sign, joined by a ribbon of intrinsic stacking fault. Each lies 18 Å from the nearest other, and the cell was strained to cancel its mean stress, except along the line. The two cores are chemically unlike, and can carry opposite charges, which shifts each one's electrostatic potential. One dislocation takes the defect.", "method": "Plane-wave PAW DFT in our DFT code, at 0 K, with no vibrations or spin–orbit coupling. Every run has a cutoff of 330 eV (the middle of its fade, and below the program's default for many elements) and Gaussian smearing of 0.01 eV. r²SCAN relaxed the structures, at its own lattice. The values in HSE06 and a dielectric-dependent r²SCAN hybrid (18.4% exact exchange, which is 1/ε∞ in r²SCAN) are single points on those. Each supercell's energy follows our DFT code's search for lower electronic states, magnetic ones included. The reference is a perfect supercell of 576 atoms with the same length along the line. Forces are under 0.02 eV/Å, at the k-point (¼, ¼, ¼). Charged cells have Kumagai and Oba's correction, with r²SCAN's static permittivity (a mean of 8.5), and the two cells are aligned by the potential at the atoms farthest from the cores. A charge counts only where our own test finds its carriers bound to the defect, and not spread through the cell or along a core. A carrier that only a hybrid's own relaxation would trap is missed.", "search": "At the core the learned potential PET-MAD made 57 relaxations, from unlike sites and from random leaps. At each charge of the main search another learned potential relaxed 35 starts. DFT relaxed 12 structures: the lowest of those and some sites picked for their strain or bonding, and at other charges its own lowest and some with a bond opened. The perfect crystal was searched likewise, with 12 in DFT. At the charge +1 in the perfect crystal, r²SCAN's lowest state is a triplet, but the energy in HSE06 is that of another structure (1 S + 3 Zn at 2.25–2.34 Å), which in r²SCAN has no net spin and lies 0.12 eV higher.", "known_errors": "This kind of calculation missed its small check against measurements. In Si, r²SCAN binds neutral O 44% and neutral B 90% more strongly than measured, and neutral Au 53% more weakly, though measurements average over sites. A weaker check of sites, mostly against images of nitride alloys, passed with 9 of 10: in eight cases in GaN, AlN and diamond (four from one experiment) r²SCAN puts the solute on the observed side of the core, as its size alone would, and in GaN it picks the dislocation that gathers more Al, but not the one that gathers more Mg. Binding energies in other hosts, and the charge levels, are unchecked. In 15 repeats, a cell with 1.8 times the atoms changed r²SCAN's binding by 0.025 eV (3%) on average, and by up to 0.08 eV (20%) for a charged dopant in GaAs. In 5, a longer line changed it by 0.016 eV (1%) on average. In 29 random cases, two searches from different seeds, one twice as wide and neither with exchanges of atoms, gave main values within 0.05 eV in 25. For a vacancy and an interstitial in SiC they differed by 0.6 and 0.7 eV (19 and 66%). In 6 cases the energy at some charge differed by over 0.1 eV, so the other charges and the levels are less sure. On 67 bindings in 14 semiconductors, r²SCAN in VASP differed by 0.024 eV (2%) on average, and at most by 0.18 eV (43%), for Cu in InP. That leaves out five in which VASP ended in another spin state, and those in which it gave no value. In 58 tests of r²SCAN, PBEsol and RPBE on small cells, these settings gave forces within 0.5% of those at 600 eV with the default cores.", "doubts": ["A charged defect's binding here includes the electrostatic potential of a charged line, which depends on the distance to the other core, and in a real crystal on its screening."], "charge": {"at_the_core": -1, "in_the_perfect_crystal": -1}, "binding_energy_eV": {"r²SCAN": 0.84, "HSE06": 0.88, "dielectric-dependent r²SCAN hybrid": 0.89}, "agreement": "All find attraction. They span 0.05 eV, or 6% of their mean size.", "by_charge": {"+3": {"r²SCAN at the core": "not calculated", "r²SCAN in the perfect crystal": "leaves holes in a band"}, "+2": {"r²SCAN at the core": "not calculated", "r²SCAN in the perfect crystal": "leaves holes in a band"}, "+1": {"r²SCAN at the core": "changes the other dislocation's bonds, probably by passing carriers to it", "r²SCAN in the perfect crystal": "4 Zn at 2.31–2.39 Å, 2.0 μB"}, "0": {"r²SCAN at the core": "leaves holes in a band", "r²SCAN in the perfect crystal": "4 Zn at 2.31–2.34 Å, 1.0 μB"}, "−1": {"r²SCAN at the core": "4 Zn at 2.22–2.33 Å, 0.0 μB", "r²SCAN in the perfect crystal": "4 Zn at 2.26 Å, 0.0 μB", "binding_eV": {"r²SCAN": 0.84, "HSE06": 0.88}}}, "charge_levels": {"about": "Transitions between the charges that count, in eV above the perfect crystal's valence edge, so with no shallow, hydrogen-like ones. HSE06 has only the charges that r²SCAN makes stable, or nearly so, in or near its gap, at the core or in the crystal. The core's are given only within the window in which the clean core stays neutral, as judged by the clean array's bands and by opening or forming a bond to trap two carriers, with like trials of one.", "r²SCAN": {"crystal's_gap": 2.71, "in_the_perfect_crystal": {"0/−1": 0.46}, "window": [0.99, 1.88], "at_the_core": "none found", "binding_eV_with_the_Fermi_level_at_the_window's_ends": [0.84, 0.84]}, "HSE06": {"crystal's_gap": 3.38, "in_the_perfect_crystal": {"+1/0": 0.56, "0/−1": 0.8}, "window": [1.05, 2.42], "at_the_core": "none found", "binding_eV_with_the_Fermi_level_at_the_window's_ends": [0.88, 0.88]}}, "by_place": {"about": "r²SCAN's binding at each unlike place that it relaxed, with the charge −1 there and in the perfect crystal.", "columns": ["x from the core's middle (Å)", "y", "the clean site's volume (% over the crystal's)", "nearest atoms", "binding (eV)"], "rows": [[1.9, -0.9, 3.5, "4 Zn at 2.22–2.33 Å", 0.84], [-1.8, -0.9, 2.4, "4 Zn at 2.21–2.33 Å", 0.82], [0.1, 2.4, -1.8, "4 Zn at 2.21–2.28 Å", 0.58], [-0.4, -3.9, 3.9, "4 Zn at 2.26–2.30 Å", 0.55], [5.3, -0.9, 0.7, "4 Zn at 2.24–2.28 Å", 0.35], [-8.8, 8.4, 0.1, "4 Zn at 2.26–2.27 Å", -0.01, "between the dislocations"]]}, "structures_in_r²SCAN": {"about": "Of the main states. Atoms are given in Å from the guest, with z along the line, and at the core y normal to {111}. The crystal's nearest neighbours are 2.33 Å apart. A Löwdin charge depends on its basis, and suits only a comparison of the two places.", "clean_core": {"period_ang": 3.81, "in_7.62_ang_of_line": {"rings_of_3_4_5_or_7_atoms": {}, "atoms_without_their_four_usual_neighbours": {"Zn bonded to 3 S": 2}}, "shortest_and_longest_bonds_ang": {"Zn–S": [2.24, 2.41]}, "least_and_greatest_bond_angle_deg": [95, 126]}, "at_the_core": {"ang_from_the_core's_middle": 2.1, "side": "away from the extra half-plane (stretched)", "clean_site's_Voronoi_volume_percent_over_the_crystal's": 3.5, "clean_site's_neighbours": {"Zn": 4}, "electron's_potential_energy_at_the_clean_site_over_the_far_atoms'_eV": -0.74, "nearest_atoms": "4 Zn at 2.22–2.33 Å", "ang_off_its_site": 0.09, "host_atoms_that_moved_over_0.3_bonds": 0, "Lowdin_charge_e": -1.48, "moment_added_to_the_cell_muB": 0.0, "charge_correction_eV": 0.09, "atoms": ["P 0.00 0.00 0.00", "Zn -1.89 1.04 0.52", "Zn 1.21 0.83 -1.75", "Zn -0.14 -2.28 -0.20", "Zn 1.15 0.80 1.86", "Zn -1.79 1.00 -3.08", "S 0.99 -3.14 1.71", "S 1.38 3.17 -1.55", "S 0.08 0.00 -3.79", "S 3.37 -0.01 -1.87", "S -1.90 3.31 0.64", "S 3.34 -0.01 1.97", "S 0.07 0.01 3.89", "S 0.98 -3.14 -2.10", "S -2.39 -3.07 -0.51", "S -3.84 0.04 1.12", "Zn 0.34 3.98 0.39", "S 1.36 3.13 2.27"]}, "in_the_perfect_crystal": {"nearest_atoms": "4 Zn at 2.26 Å", "ang_off_its_site": 0.0, "host_atoms_that_moved_over_0.3_bonds": 0, "Lowdin_charge_e": -1.49, "moment_added_to_the_cell_muB": 0.0, "charge_correction_eV": 0.09, "atoms": ["P 0.00 0.00 0.00", "Zn -1.07 0.75 -1.85", "Zn -1.07 0.75 1.85", "Zn 2.13 0.75 0.00", "Zn 0.00 -2.26 0.00", "S -0.01 0.01 -3.83", "S -0.01 0.01 3.83", "S 2.22 3.13 0.00", "S -2.21 -3.14 0.00", "S 3.33 0.01 -1.91", "S 3.33 0.01 1.91", "S -3.32 0.01 1.93", "S -1.11 3.13 1.93", "S -1.11 3.13 -1.93", "S -3.32 0.01 -1.93", "S 1.10 -3.14 -1.91", "S 1.10 -3.14 1.91"]}}, "run_times": ["r²SCAN relaxation of the host alone in the dipole's cell, with a search for lower electronic states, in our DFT code (576 atoms): 43 s on one H100.", "a search of a defect's sites and shapes, with the learned potential PET-MAD, 2 runs (576 atoms): 157 to 240 s each on 16 vCPUs (AMD EPYC).", "r²SCAN relaxation of the defect in the dipole's cell, with a search for lower electronic states, in our DFT code, 12 runs (576 atoms): 38 to 369 s each on one H100.", "relaxations with a learned potential, and not DFT, 8 runs (576 atoms): 3 to 8 s each on one shared H100.", "HSE06 single point of the defect in the dipole's cell, with a search for lower electronic states, in our DFT code, 2 runs (576 atoms): 87 to 88 s each on one H100.", "HSE06 single point of the host alone in the dipole's cell, with a search for lower electronic states, in our DFT code (576 atoms): 93 s on one H100.", "r²SCAN relaxation of carriers that the clean core traps, in the dipole's cell, with a search for lower electronic states, in our DFT code, 6 runs (576 atoms): 62 to 359 s each on one H100.", "HSE06 single point of carriers that the clean core traps, in the dipole's cell, with a search for lower electronic states, in our DFT code, 3 runs (576 atoms): 88 to 90 s each on one H100.", "r²SCAN relaxation of the host after the guest has left, in the dipole's cell, with a search for lower electronic states, in our DFT code, 2 runs (576 atoms): 47 to 63 s each on one H100.", "dielectric-dependent r²SCAN hybrid single point of the defect in the dipole's cell, with a search for lower electronic states, in our DFT code (576 atoms): 131 s on one H100.", "dielectric-dependent r²SCAN hybrid single point of the host alone in the dipole's cell, with a search for lower electronic states, in our DFT code (576 atoms): 127 s on one H100.", "r²SCAN relaxation of the host alone in the perfect supercell, with a search for lower electronic states, in our DFT code (576 atoms): 36 s on one H100.", "r²SCAN relaxation of the defect in the perfect supercell, with a search for lower electronic states, in our DFT code, 12 runs (576 atoms): 38 to 260 s each on one H100.", "HSE06 single point of the defect in the perfect supercell, with a search for lower electronic states, in our DFT code, 4 runs (576 atoms): 88 to 147 s each on one H100.", "HSE06 single point of the host alone in the perfect supercell, with a search for lower electronic states, in our DFT code (576 atoms): 92 s on one H100.", "dielectric-dependent r²SCAN hybrid single point of the defect in the perfect supercell, with a search for lower electronic states, in our DFT code (576 atoms): 122 s on one H100.", "dielectric-dependent r²SCAN hybrid single point of the host alone in the perfect supercell, with a search for lower electronic states, in our DFT code (576 atoms): 130 s on one H100."]}